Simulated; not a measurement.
{"formula": "LiTcF5", "space_group": "C2/c", "property": "electric field gradients and quadrupole couplings", "method": {"name": "r²SCAN", "program": "dft", "known_error": "In our tests on 74 crystals, none a known magnet or with a U, 83 quadrupole couplings lay typically 10% from the measured ones, but small ones can be far off, and in four salts with nearly degenerate d orbitals Fe's Mössbauer splittings were mostly 1.6 to 3 times too large."}, "notes": ["The gradients are for atoms at rest. Vzz is the tensor's principal value of largest size. A coupling is the size of eQVzz/h, for the isotope's tabulated quadrupole moment Q (Stone, IAEA, INDC(NDS)-0833, 2021). A site's number counts its element's sites in the structure's order.", "The gradients are those of the magnetic state, whose order, uneven filling of the orbitals or slight distortion can give a site a gradient or an asymmetry that the structure's symmetry forbids. Where it makes a site's atoms differ, the largest is given. An NQR line leaves out the hyperfine field of that order, which would split it.", "The remaining notes are on the crystal's structure and ground state.", "r²SCAN can choose the wrong magnetic order, or give one to a crystal that really has none."], "caution": "The crystal's structure or ground state is in some doubt; see the notes after the results.", "values": {"sites": {"Li": {"Vzz_1e21_V_per_m2": -0.088, "asymmetry": 0.02, "Vzz_axis": "at 27° to its shortest bond (to F)", "isotope": "7Li", "quadrupole_coupling_size_MHz": 0.085, "highest_NQR_line_MHz": 0.043}, "Tc": {"Vzz_1e21_V_per_m2": 15.5, "asymmetry": 0.05, "isotope": "99Tc", "quadrupole_coupling_size_MHz": 48.5, "highest_NQR_line_MHz": 8.08}, "F1": {"Vzz_1e21_V_per_m2": 15.9, "asymmetry": 0.21}, "F2": {"Vzz_1e21_V_per_m2": 11.2, "asymmetry": 0.22}, "F3": {"Vzz_1e21_V_per_m2": 11.5, "asymmetry": 0.1}}}, "structure": {"cell": {"a": 8.094, "b": 7.029, "c": 7.651, "beta": 118.65}, "sites": [["Li", "4e", 0, 0.4291, 0.25], ["Tc", "4a", 0, 0, 0], ["F", "4e", 0, 0.9214, 0.25], ["F", "8f", 0.0394, 0.2604, 0.4555], ["F", "8f", 0.2338, 0.4559, 0.8533]], "relaxed_in": "r²SCAN", "starting_structure": "a calculated one from the Alexandria database"}, "ground_state": {"method": "r²SCAN", "program": "dft", "energy_above_hull_meV_per_atom": 19, "magnetic_order": "antiferromagnetic"}, "notes_on_the_results": {"notes": ["The remaining notes are on the crystal's structure and ground state.", "Without a U, the gap in r²SCAN of a compound with moments on an open d shell can be several times too narrow."]}, "run_times": {"this_property": ["r²SCAN single point with electric field gradients (14 atoms, 243 k-points, spin-polarised): 14 s on 16 vCPUs (AMD EPYC)."]}}